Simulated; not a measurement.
{"formula": "Ca6Pt5Ag", "space_group": "Cmmm", "property": "orbital make-up of the electronic states", "method": {"name": "r²SCAN, with Löwdin's projections of the states", "program": "our DFT code", "known_error": "In our tests on 61 crystals, our DFT code and VASP agreed within 0.05 eV on a centre and 1 point on a share nine times in ten, but another choice of orbitals often changes a share by 10 to 60% of itself, and typically moves a centre by 0.1 eV, or by 0.3 for an early metal's d and 0.7 for a metal's p."}, "notes": ["Our DFT code projects the states on free atoms' orbitals, made orthogonal by Löwdin's method, and our own script averages over energy, so counts and shares are approximate.", "A shell's centre is the mean energy of the middle 80% of its filled states, over all its element's atoms, and its marks are the means around their 10% and 90% points. Its count includes its share of the bonds, so a formally empty shell has one too.", "Energies are from the Fermi level, and states are counted down to −12 eV. A shell may have gaps between its marks, so its centre is a mean and needn't be a level. Weight in a distant band can pull a mark far out, and the centre too.", "Densities of states are of both spins, and are converged to about 5%, except beside narrow peaks and in dips. Those at the Fermi level are averaged over about 0.1 eV, so beside a steep edge they take in its tail.", "The empty d shell of Ca is projected on for the shares, and not for the counts.", "The d shell of Ca is wide enough to take in part of the neighbours' states, so its weight at the Fermi level can be too high.", "These states are calculated without spin–orbit coupling, which would split Pt 5d."], "caution": "Some of these results are doubtful; see the notes after them.", "values": {"filled_shells": {"Pt 5d": {"electrons_per_atom": 9.5, "centre_eV": -2.66, "lower_mark_eV": -3.5, "upper_mark_eV": -1.8}, "Ag 4d": {"electrons_per_atom": 9.9, "centre_eV": -5.17, "lower_mark_eV": -5.3, "upper_mark_eV": -4.7}}, "states_at_the_fermi_level_per_eV_per_atom": 0.17, "mean_states_per_eV_per_atom_in_ranges_from_the_fermi_level": {"−1.5 to 0 eV": 0.34, "−0.3 to 0 eV": 0.17, "0 to 0.3 eV": 0.2, "0 to 1.5 eV": 0.44}, "shares_at_the_fermi_level_percent": {"Ca 3d": 31, "Pt 5d": 20, "Ag 4d": 1, "the rest": 48}, "states_at_the_fermi_level_per_eV_per_atom_of_its_element": {"Ca 3d": 0.1, "Pt 5d": 0.082, "Ag 4d": 0.013}}, "structure": {"cell": {"a": 4.929, "b": 14.829, "c": 7.02}, "sites": [["Ca", "4k", 0, 0, 0.2382], ["Ca", "8n", 0, 0.3286, 0.2453], ["Pt", "2b", 0.5, 0, 0], ["Pt", "4i", 0, 0.1657, 0], ["Pt", "4j", 0, 0.1601, 0.5], ["Ag", "2c", 0.5, 0, 0.5]], "relaxed_in": "r²SCAN", "starting_structure": "a calculated one from the Alexandria database"}, "ground_state": {"method": "r²SCAN", "program": "our DFT code", "energy_above_hull_meV_per_atom": 37, "magnetic_order": "none"}, "notes_on_the_results": {"notes": ["Within 1.5 eV of the Fermi level the density of states, per eV and atom and averaged over about 0.1 eV, is highest (0.55) at +1.15 eV. Within 1.5 eV of the Fermi level it is lowest (0.17) at −0.05 eV.", "The rest of the states lies in shells that aren't named, such as most elements' outer s, or in no orbital, as between the atoms. At the Fermi level it is so large that the named shells are a poor description. Most metals' empty p shells aren't projected on, so their neighbours' counts and shares take in part of that weight."]}, "run_times": {"this_property": ["Our DFT code, r²SCAN single point with density of states, 2 runs (12 atoms, 320 k-points, 1,960-point k-mesh for the density of states): 56 to 73 s each on 16 vCPUs (AMD EPYC).", "Of these, the runs added for the analysis of the shells (methods run: r²SCAN) used 15 vCPU-minutes.", "Of these, the runs added for the analysis of the Fermi level (methods run: r²SCAN) used 19 vCPU-minutes.", "A calculation may also rest on runs that weren't added for it."]}}